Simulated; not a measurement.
{"formula": "TlZnPO4", "space_group": "P2_1", "property": "spin–orbit splittings at the band edges", "method": {"name": "r²SCAN with spin–orbit coupling", "program": "dft", "known_error": "In our tests on 11 semiconductors with no atom heavier than tellurium, r²SCAN's split-off energies were typically 5% under the measured ones (in Carrier and Wei, arXiv:cond-mat/0403409), while its gaps are usually too narrow, and its spin splittings have had only one test against measurement (Sakano et al., arXiv:1205.3005)."}, "notes": ["The bands, and so the gap, were made self-consistent with spin–orbit coupling, with no atom moved.", "Coordinates of k are in the reciprocal axes of the conventional cell.", "The remaining notes are on the crystal's structure and ground state.", "The gap in r²SCAN is typically 20 to 30% too narrow, by our tests.", "With spin–orbit coupling a gap in r²SCAN is usually too narrow, so it needn't be nearer the real one than the gap without."], "values": {"r²SCAN_gap_without_the_coupling_eV": 4.23, "r²SCAN_gap_with_the_coupling_eV": 4.0, "valence_top_at": "near k = (0.33, 0.38, −0.5)", "conduction_bottom_at": "near k = (0.23, 0, −0.02)", "valence_spin_splitting_meV": 3, "conduction_spin_splitting_meV": 21}, "structure": {"cell": {"a": 8.756, "b": 5.48, "c": 8.774, "beta": 90.91}, "sites": [["Tl", "2a", 0.0022, 0, 0.1888], ["Tl", "2a", 0.4953, 0.5201, 0.6809], ["Zn", "2a", 0.1731, 0.0118, 0.5975], ["Zn", "2a", 0.3286, 0.4863, 0.0742], ["P", "2a", 0.1912, 0.5118, 0.4005], ["P", "2a", 0.3072, 0.9891, 0.9316], ["O", "2a", 0.0321, 0.492, 0.3234], ["O", "2a", 0.2012, 0.3554, 0.5464], ["O", "2a", 0.2191, 0.7803, 0.0105], ["O", "2a", 0.2199, 0.23, 0.9583], ["O", "2a", 0.2264, 0.7809, 0.44], ["O", "2a", 0.3128, 0.4193, 0.2887], ["O", "2a", 0.3206, 0.9357, 0.7601], ["O", "2a", 0.467, 0.0111, 0.0063]], "relaxed_in": "r²SCAN", "starting_structure": "a calculated one from the Materials Project"}, "ground_state": {"method": "r²SCAN", "program": "dft", "energy_above_hull_meV_per_atom": 0, "magnetic_order": "none"}, "notes_on_the_results": {"notes": ["Without the coupling, neither edge is a threefold level that lies clear of the other bands, so no split-off energy is given.", "Spins at the valence edge: the band's two branches lie 3.3 meV apart. The edge lies 0.187 Å⁻¹ from the zone-boundary point k = (0.5, 0.5, −0.5), where time reversal makes them meet, and 45 meV higher than the band there. That is more than the splitting, so the edge has been moved by something else, and no linear coefficient describes it.", "Spins at the conduction edge: the band's two branches lie 21 meV apart. The edge lies 0.165 Å⁻¹ from Γ, where time reversal makes them meet, and 104 meV lower than the band there. That is more than the splitting, so the edge has been moved by something else, and no linear coefficient describes it. Close to Γ the band's branches part by 2αk, with α of 0.32 eV Å roughly along [3 0 −1] and next to nothing across it, which doesn't count as the edge's."]}, "run_times": {"this_property": ["r²SCAN+SOC single point with band energies (28 atoms, 24 k-points, with a search for the band edges over many further k-points): 1.9 min on 16 vCPUs (AMD EPYC)."]}}